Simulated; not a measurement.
{"formula": "RbK2SnSb3", "space_group": "Cm", "property": "relaxed structure and formation energy", "method": {"name": "r²SCAN+rVV10", "program": "dft"}, "notes": ["A learned potential took the relaxation's first steps, and DFT finished it. No distortion of lower symmetry was looked for, except any that an order of spins or orbitals brings, so the crystal may be unstable against one.", "The values with spin–orbit coupling rest on a further run, with no atom moved. All the others leave it out.", "The hull is built from a list of measured and predicted phases of these elements, in the same method. Most of those were relaxed by a learned potential and then loosely by DFT, which in a few left the potential's cell as it was.", "A label such as K1 counts that element's sites, in the structure's order.", "Our list of phases has no other structure of this formula, so none was compared."], "caution": "Some of these results are doubtful; see the notes after them.", "values": {"formation_energy_eV_per_atom": -0.491, "energy_above_hull_meV_per_atom": 18, "cohesive_energy_eV_per_atom": 2.57, "band_gap_eV": 0.0, "states_at_fermi_level_per_eV_per_atom": 0.015, "unenhanced_sommerfeld_coefficient_mJ_per_K2_per_mol_of_atoms": 0.04, "density_g_per_cm3": 4.01, "volume_Å3_per_atom": 38.34, "magnetic_order": "none", "formation_energy_with_spin_orbit_eV_per_atom": -0.492, "band_gap_with_spin_orbit_eV": 0.0, "states_at_fermi_level_with_spin_orbit_per_eV_per_atom": 0.016, "dimensions_of_bonding": 3, "is_polar": true, "nearest_neighbours_Å": {"Sn–Sb": 2.87, "Sb–Sb": 2.88, "K–Sn": 3.57, "K–Sb": 3.6, "Rb–Sn": 3.63}, "neighbours": {"Rb": "1 Sn at 3.63 Å, 6 Sb at 3.65 to 3.96 Å, 2 Rb at 4.30 Å and 4 K (2 at 4.38 and 2 at 4.52 Å) [1 more Sn at 4.08 Å]", "K1": "6 Sb at 3.60 to 3.84 Å, 1 Sn at 3.83 Å, 4 K (2 at 4.23 and 2 at 4.30 Å) and 2 Rb at 4.52 Å", "K2": "2 Sn at 3.57 Å, 5 Sb (3 at 3.61, 1 at 3.95 and 1 at 4.07 Å), 4 K (2 at 4.23 and 2 at 4.30 Å) and 2 Rb at 4.38 Å", "Sn": "3 Sb (2 at 2.87 and 1 at 2.95 Å), 3 K (2 at 3.57 and 1 at 3.83 Å) and 1 Rb at 3.63 Å [1 more Rb at 4.08 Å]", "Sb1": "2 Sb at 2.88 Å (97° apart), 4 K (2 at 3.61, 1 at 3.74 and 1 at 3.84 Å) and 2 Rb at 3.80 Å", "Sb2": "2 Sn at 2.87 Å (97° apart), 4 K (2 at 3.60, 1 at 3.61 and 1 at 3.95 Å) and 2 Rb at 3.71 Å", "Sb3": "2 Sb at 2.88 Å, 1 Sn at 2.95 Å, 2 Rb at 3.65 and 3.96 Å and 2 K at 3.71 Å [1 more K at 4.07 Å]"}, "lowest_mixture_of_other_formulas": [{"formula": "KSb", "space_group": "P2_1/c", "share_of_atoms": 0.429, "formation_energy_eV_per_atom": -0.567, "structure_is_from": "the Materials Project"}, {"formula": "RbKSn2Sb2", "space_group": "P3m1", "share_of_atoms": 0.429, "formation_energy_eV_per_atom": -0.43, "structure_is_from": "OQMD"}, {"formula": "RbSb", "space_group": "P2_1/c", "share_of_atoms": 0.143, "formation_energy_eV_per_atom": -0.569, "structure_is_from": "the Materials Project"}], "energy_above_that_mixture_meV_per_atom": 18}, "structure": {"cell": {"a": 17.741, "b": 4.305, "c": 7.076, "beta": 96.59}, "sites": [["Rb", "2a", 0, 0, 0], ["K", "2a", 0.2897, 0, 0.7381], ["K", "2a", 0.703, 0, 0.2461], ["Sn", "2a", 0.0862, 0, 0.4903], ["Sb", "2a", 0.3663, 0, 0.2523], ["Sb", "2a", 0.6276, 0, 0.7503], ["Sb", "2a", 0.9207, 0, 0.5009]], "relaxed_in": "r²SCAN+rVV10", "before_relaxation": {"source": "a calculated one, made by putting other elements into a structure from the Materials Project or the Crystallography Open Database and relaxing it with the learned potential PET-OMat", "space_group": "Cm", "cell": {"a": 18.012, "b": 4.432, "c": 7.182, "beta": 96.25}, "sites": [["Rb", "2a", 0, 0, 0], ["K", "2a", 0.2876, 0, 0.7385], ["K", "2a", 0.7036, 0, 0.2498], ["Sn", "2a", 0.0844, 0, 0.4921], ["Sb", "2a", 0.369, 0, 0.2602], ["Sb", "2a", 0.6259, 0, 0.7483], ["Sb", "2a", 0.9197, 0, 0.5021]]}}, "notes_on_the_results": {"notes": ["The states at the Fermi level are averaged over about 0.1 eV. The mesh of k-points doesn't resolve so few, so they and the Sommerfeld coefficient are only rough.", "The formation energy is relative to bcc Rb, bcc K, grey Sn and rhombohedral Sb.", "No moments survive from a start with parallel spins.", "Any gap is under 0.05 eV, as the valence and conduction bands touch or nearly do. They are at most 0.04 eV apart.", "With spin–orbit coupling it has no gap, as the valence and conduction bands touch.", "Its bands, in r²SCAN+rVV10, touch or overlap only slightly, and that functional can close a real gap."], "on_the_method": {"known_error": "On compounds with a large volume per atom in our tests, it missed measured formation enthalpies by 0.06 eV per atom and volumes by 1.7% on average. Its competing phases and elements may have used any of our builds. Put on one zero, their energies agreed within 0.13 meV per atom in nine of ten, but about one magnetic run in fifty ended in another state."}}, "run_times": {"relaxation_and_ground_state": ["The learned potential PET-MAD, first guess at the structure, which DFT may not use (7 atoms): 12 s on 4 vCPUs (AMD EPYC).", "r²SCAN+rVV10 single point, 3 runs (7 atoms): from 9 s (48 k-points, light settings) to 24 s (36 k-points, spin-polarised) on 4 vCPUs (Intel Xeon), summing to 48 s.", "r²SCAN+rVV10 relaxation, 2 runs (7 atoms): 7 s (80 k-points, 7 steps) and 8 s (162 k-points, 5 steps) on 16 vCPUs (AMD EPYC).", "r²SCAN+rVV10 single point with band energies (7 atoms, 120 k-points, bands at 158 k-points): 22 s on 16 vCPUs (Intel Xeon).", "r²SCAN+rVV10 single point with band energies, 2 runs (7 atoms, 120 k-points): 25 s (bands at 31 k-points) and 26 s (bands at 22 k-points) on 4 vCPUs (Intel Xeon).", "r²SCAN+rVV10 single point with density of states (7 atoms, 80 k-points, 640-point k-mesh for the density of states): 28 s on 16 vCPUs (Intel Xeon).", "r²SCAN+rVV10+SOC single point with density of states (7 atoms, 80 k-points, 640-point k-mesh for the density of states): 2.9 min on 16 vCPUs (Intel Xeon).", "r²SCAN+rVV10+SOC single point with band energies (7 atoms, 80 k-points, bands at 13 k-points): 16 s on 16 vCPUs (Intel Xeon).", "Together these used 75 vCPU-minutes."]}}